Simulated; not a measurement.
{"formula": "Zr3Pd4Bi2Sb2", "space_group": "I-42m", "property": "Seebeck coefficient against doping and temperature", "of": {"carriers": "holes"}, "method": {"name": "Boltzmann equation at a constant relaxation time, on HSE06's bands with spin–orbit coupling, as our own script fitted them to its levels and r²SCAN's", "program": "The DFT code and BoltzTraP2 26.3.1", "known_error": "In our tests on 16 doped crystals with gaps under 1 eV in r²SCAN, it missed 66 measured coefficients by 20 μV/K in the median, and nine in ten by under 70."}, "notes": ["BoltzTraP2 interpolated the bands from 181 k-points that symmetry leaves distinct, and misses further points near the edges by about 3 meV.", "In an intermetallic compound of a transition metal, HSE06 can make the gap far too wide.", "Each mass is that of one parabolic band with as many holes and the same conductivity or Seebeck coefficient. Those are of the holes alone, and count the undoped crystal's own among them.", "The values without an axis are for grains of all orientations side by side.", "While one sign of carrier conducts, the coefficient depends on how the relaxation time changes with energy, and not on its length. The second set of values has scattering in proportion to the density of states, which in doped crystals missed measurements by more, nearly always falling short, and sometimes had the wrong sign.", "Doping only moves the Fermi level in the static crystal's bands, which is crude at 10²¹ per cm³. Phonon drag and polarons are left out, and whether the crystal can be so doped or so heated isn't calculated."], "caution": "Some of these results are doubtful; see the notes after them.", "values": {"net_doping_per_cm3": [1e+18, 1e+19, 1e+20, 1e+21], "seebeck_coefficient_microvolt_per_K": {"300 K": [553, 357, 179, 66], "600 K": [660, 467, 275, 112], "900 K": [114, 490, 327, 145]}, "seebeck_coefficient_with_scattering_by_density_of_states_microvolt_per_K": {"300 K": [474, 280, 118, 24], "600 K": [570, 384, 196, 49], "900 K": [-93, 388, 250, 81]}, "seebeck_coefficient_by_axis_microvolt_per_K": {"a": {"300 K": [554, 358, 181, 68], "600 K": [664, 470, 278, 113], "900 K": [176, 497, 328, 144]}, "c": {"300 K": [551, 355, 175, 60], "600 K": [651, 460, 268, 111], "900 K": [9, 476, 324, 148]}}, "conductivity_over_relaxation_time_1e18_per_ohm_m_s": {"300 K": [0.032, 0.32, 3.2, 31], "600 K": [0.031, 0.31, 3.0, 27], "900 K": [0.087, 0.28, 2.7, 24]}, "conductivity_over_relaxation_time_by_axis_1e18_per_ohm_m_s": {"a": {"300 K": [0.031, 0.31, 3.1, 32], "600 K": [0.031, 0.31, 3.1, 28], "900 K": [0.082, 0.29, 2.7, 24]}, "c": {"300 K": [0.033, 0.33, 3.3, 28], "600 K": [0.031, 0.3, 3.0, 25], "900 K": [0.097, 0.28, 2.6, 22]}}, "undoped_seebeck_coefficient_microvolt_per_K": {"600 K": -101, "900 K": -103}, "undoped_seebeck_coefficient_with_scattering_by_density_of_states_microvolt_per_K": {"600 K": -384, "900 K": -250}, "undoped_seebeck_coefficient_by_axis_microvolt_per_K": {"a": {"600 K": -5, "900 K": -40}, "c": {"600 K": -243, "900 K": -200}}, "undoped_conductivity_over_relaxation_time_1e18_per_ohm_m_s": {"600 K": 0.0032, "900 K": 0.087}, "undoped_conductivity_over_relaxation_time_by_axis_1e18_per_ohm_m_s": {"a": {"600 K": 0.0028, "900 K": 0.079}, "c": {"600 K": 0.0038, "900 K": 0.1}}, "undoped_carriers_of_each_sign_per_cm3": {"600 K": 4.4e+16, "900 K": 1.3e+18}, "fermi_level_below_the_valence_band_top_eV": {"300 K": [-0.09, -0.03, 0.04, 0.2], "600 K": [-0.25, -0.13, -0.01, 0.18], "900 K": [-0.4, -0.26, -0.08, 0.14]}, "conductivity_mass_in_electron_masses": {"300 K": [0.89, 0.89, 0.89, 0.92], "600 K": [0.92, 0.92, 0.93, 1.0], "900 K": [1.0, 1.0, 1.1, 1.2]}, "seebeck_mass_in_electron_masses": {"300 K": [1.6, 1.6, 1.7, 2.2], "600 K": [1.9, 1.9, 1.9, 2.1], "900 K": [1.9, 1.9, 2.0, 1.9]}, "highest_power_factor_over_relaxation_time_1e10_W_per_m_K2_s": {"300 K": 14, "600 K": 36, "900 K": 51}, "doping_at_that_power_factor_per_cm3": {"300 K": 7e+20, "600 K": 7e+20, "900 K": 7e+20}, "seebeck_coefficient_at_that_power_factor_microvolt_per_K": {"300 K": 80, "600 K": 139, "900 K": 168}, "with_a_coefficient_of_at_least_100_microvolt_per_K": {"highest_power_factor_over_relaxation_time_1e10_W_per_m_K2_s": {"300 K": 13}, "doping_at_that_power_factor_per_cm3": {"300 K": 4e+20}, "seebeck_coefficient_at_that_power_factor_microvolt_per_K": {"300 K": 100}}, "gap_of_these_bands_eV": 0.78}, "structure": {"cell": {"a": 6.44, "c": 12.498}, "sites": [["Zr", "2a", 0, 0, 0], ["Zr", "4d", 0, 0.5, 0.25], ["Pd", "8i", 0.2362, 0.2362, 0.1255], ["Bi", "4e", 0, 0, 0.2669], ["Sb", "4c", 0, 0.5, 0]], "relaxed_in": "r²SCAN", "starting_structure": "a calculated one from the Open Quantum Materials Database"}, "ground_state": {"method": "r²SCAN", "program": "dft", "energy_above_hull_meV_per_atom": 10, "magnetic_order": "none"}, "notes_on_the_results": {"notes": ["The bands are r²SCAN's, corrected by a fit to HSE06's own levels at 35 k-points. Near the edges the fit misses a point that is left out of it by about 5 meV, on average.", "The bands have a gap of 0.78 eV, against a gap of 0.67 eV in r²SCAN with spin–orbit coupling. HSE06 was made self-consistent on a thin k-mesh, which can widen a narrow gap by about 0.05 eV.", "Within 0.3 eV of their top, the valence bands have maxima at Γ (one valley), at Γ (one valley, 0.03 eV lower), at the zone-boundary point k = (0.5, 0.5, 0) (2 valleys, 0.15 eV lower) and at Γ (one valley, 0.24 eV lower). Here k is in the reciprocal axes of the conventional cell. Valleys with a barrier of under 15 meV between them count as one.", "The undoped crystal's own electrons and holes change the coefficient by 10 μV/K or more up to 10¹⁹ per cm³ at 900 K, and the second set's often at heavier doping and lower temperature too. Those values hang on the gap, and on giving electrons and holes the same relaxation time.", "The undoped values hang on the gap, and the coefficient above all on the assumption that electrons and holes have the same relaxation time. At 600 K they hold only for a perfect crystal, since a real one's defects can outnumber so few carriers. At 300 K the gap is too wide for the sums to give them.", "The highest power factor is sought among the dopings of 10¹⁷ to 10²¹ per cm³ that give the coefficient the carriers' own sign, and leave the Fermi level within 0.5 eV of the gap. At 300 K its coefficient is under 100 μV/K in size, so the carriers' own conduction of heat would leave a poor thermoelectric.", "The remaining notes are on the crystal's structure and ground state.", "Without spin–orbit coupling, a narrow gap in r²SCAN of a compound of Sb, Te, Hg or Tl can be too wide as well as too narrow."]}, "run_times": {"this_property": ["r²SCAN+SOC single point with band energies, 7 runs (11 atoms, 75 k-points): from 14 s (bands at 5 k-points) to 60 s (bands at 54 k-points) on 16 vCPUs (Intel Xeon), summing to 4.8 min.", "Gaussian-process model of a hybrid's correction to the bands, 3 runs: 1 to 2 s each on 4 vCPUs (AMD EPYC), summing to 5 s.", "HSE06+SOC single point with band energies, 3 runs (11 atoms, 16 k-points, light settings): from 5.2 min to 6.2 min (both of those: bands at 9 k-points) on 16 vCPUs (Intel Xeon), summing to 17 min.", "BoltzTraP2, band interpolation and Boltzmann transport (11 atoms, 20 bands, 181 irreducible k-points): 5 s on 4 vCPUs (AMD EPYC).", "BoltzTraP2, band interpolation and search for valleys (11 atoms, 20 bands, 181 irreducible k-points): 2 s on 4 vCPUs (AMD EPYC).", "Together these used 5.7 vCPU-hours."]}}